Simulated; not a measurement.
{"formula": "Gd7RuI12", "space_group": "R-3", "property": "Mössbauer parameters", "of": {"nucleus": "99Ru"}, "method": {"name": "r²SCAN+rVV10", "program": "dft", "known_error": "In our tests its isomer shifts missed 11 measured ones by 0.06 mm/s on average, of a range of 1.9."}, "notes": ["The parameters are for atoms at rest. Velocities are for the γ ray of 89.4 keV. The coupling is eQVzz, for the excited level's tabulated quadrupole moment Q of +231 mb (Stone, IAEA, INDC(NDS)-0833, 2021).", "The hyperfine field rests on the calculated magnetic order, leaves out its orbital and dipolar parts, which can be as large, and isn't given as a value. In our tests on two oxides, with parallel spins, it was 0.9 and 2.9 times the measured one.", "The isomer shift is against Ru metal, from the density at the nucleus by a straight line that is fitted to the measured shifts of 11 sites. Four of those are complex ions, which we calculated in salts of our own choice. We haven't compared this nucleus's calculated couplings with measured ones.", "Spin–orbit coupling is left out, which can move the gradients at and beside Gd and I. In our tests it moved some heavy elements' by next to nothing, and Bi's in Bi₂Se₃ by over half.", "The gradients are those of the magnetic state, whose order, uneven filling of the orbitals or slight distortion can give a site a gradient or an asymmetry that the structure's symmetry forbids.", "The gradient at Ru depends on how its open d shell is filled, which spin–orbit coupling, left out here, can change. In our tests on four salts of Fe with nearly degenerate d orbitals, the splittings were mostly 1.6 to 3 times too large.", "The remaining notes are on the crystal's structure and ground state.", "The ground state's band edges weren't searched for again with spin–orbit coupling, so its gap with that may be too wide. The ground state's two gaps alone don't show whether spin–orbit coupling has inverted the bands.", "Without a U, the gap in r²SCAN+rVV10 of a compound with moments on an open d shell can be several times too narrow.", "With spin–orbit coupling a gap in r²SCAN+rVV10 is usually too narrow, unless the bands are inverted, so it needn't be nearer the real one than the gap without.", "The magnetic orders were compared without spin–orbit coupling, which is strong on Ru, and can change which is lowest.", "r²SCAN+rVV10 can choose the wrong magnetic order, or give one to a crystal that really has none."], "structure": {"cell": {"a": 15.578, "c": 10.533}, "sites": [["Gd", "3a", 0, 0, 0], ["Gd", "18f", 0.0441, 0.1574, 0.3491], ["Ru", "3b", 0, 0, 0.5], ["I", "18f", 0.0208, 0.5876, 0.1628], ["I", "18f", 0.0532, 0.1888, 0.8426]], "relaxed_in": "r²SCAN+rVV10", "starting_structure": "a calculated one from the Open Quantum Materials Database"}, "values": {"sites": {"Ru": {"isomer_shift_mm_per_s": 0.59, "quadrupole_coupling_mm_per_s": -0.99, "Vzz_1e21_V_per_m2": -12.8, "asymmetry": 0.01, "Vzz_axis": "along c", "contact_hyperfine_field_T": null}}}, "ground_state": {"method": "r²SCAN+rVV10", "program": "dft", "energy_above_hull_meV_per_atom": 0, "magnetic_order": "antiferromagnetic"}, "notes_on_the_results": {"notes": ["At Ru the calculation gives a contact hyperfine field of size 35.0 T.", "By Löwdin's projections, Ru's d orbitals hold 7.40 electrons, and dxy + dx²−y² − (dxz + dyz)/2 − dz² is +0.02, with z along the axis of Vzz. These counts move charge from anions to cations, so they compare only between sites with like neighbours, and to about 0.03 electron. A positive imbalance makes Vzz more positive, but uneven p orbitals, which aren't counted, often outweigh it."]}, "run_times": {"this_property": ["r²SCAN+rVV10 single point with electric field gradients (40 atoms, 32 k-points, spin-polarised): 60 min on 16 vCPUs (AMD EPYC).", "r²SCAN+rVV10 single point (40 atoms, 32 k-points, spin-polarised): 59 min on 16 vCPUs (AMD EPYC).", "Together these used 32 vCPU-hours."]}}